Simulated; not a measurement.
{"formula": "CoF2", "space_group": "Pa-3", "property": "effective masses", "method": {"name": "r²SCAN+U without spin–orbit coupling or phonons, as the bare bands' conductivity masses, averaged over each edge's carriers at 300 K", "program": "The DFT code and BoltzTraP2 26.3.1"}, "notes": ["The distance to the next band is the least at one k-point, among the states within 0.1 eV of the edge.", "The masses are averaged over magnetic domains.", "The moments are held in their order, which a real crystal may have lost at 300 K. Another order, even of nearly the same energy, can halve or double a heavy mass.", "These masses can depend strongly on the U, and with the same U two codes differed by a quarter in one of our tests. Real carriers in such a crystal may hop as small polarons, which are left out.", "The remaining notes are on the crystal's structure and ground state.", "In our tests on five chlorides and bromides, the gap in r²SCAN with a U was up to 1.5 eV too narrow. We have tested no fluoride, whose gap may be several eV too narrow.", "r²SCAN+U can choose the wrong magnetic order, or give one to a crystal that really has none."], "caution": "Some of these results are doubtful; see the notes after them.", "structure": {"cell": {"a": 5.052}, "sites": [["Co", "4a", 0, 0, 0], ["F", "8c", 0.3342, 0.3342, 0.3342]], "relaxed_in": "r²SCAN+U (U = 2.3 eV on Co)", "starting_structure": "a calculated one from the Materials Cloud three-dimensional crystals database, as copied in the data set Massive Atomic Diversity"}, "values": {"electron_mass_mₑ": 8.7, "electron_density_of_states_mass_mₑ": 4.4, "effective_density_of_conduction_states_at_300_K_per_cm3": 2.3e+20, "conduction_bottom_at": "Γ", "distance_to_the_next_conduction_band_of_its_spin_eV": 0.0, "hole_mass_mₑ": 12, "hole_density_of_states_mass_mₑ": 21, "effective_density_of_valence_states_at_300_K_per_cm3": 2.4e+21, "valence_top_at": "Γ", "distance_to_the_next_valence_band_of_its_spin_eV": 0.0}, "ground_state": {"method": "r²SCAN+U", "program": "dft", "energy_above_hull_meV_per_atom": 25, "magnetic_order": "antiferromagnetic"}, "notes_on_the_results": {"notes": ["The remaining notes are on the crystal's structure and ground state.", "The crystal lies 25 meV per atom above another structure of this formula, a measured one (COD 2103614) in space group P4_2/mnm."], "on_the_method": {"known_error": "We have no test on magnets or on bands as narrow as its electrons' and holes', whose masses depend strongly on the functional and the U, and whose real carriers often hop as small polarons."}}, "run_times": {"this_property": ["r²SCAN+U single point with band energies, 5 runs (12 atoms, 432 k-points, spin-polarised): from 18 s (bands at 23 k-points) to 28 s (bands at 320 k-points) on 16 vCPUs (AMD EPYC), summing to 2.0 min.", "BoltzTraP2, band interpolation and Boltzmann transport (12 atoms, 12 bands, 421 irreducible k-points): 12 s on 4 vCPUs (AMD EPYC).", "Together these used 33 vCPU-minutes."]}}